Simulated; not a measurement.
{"formula": "Ag2PdGaF6", "space_group": "P-1", "property": "Bader charges", "method": {"name": "r²SCAN, with Bader's analysis of the density", "program": "our DFT code", "known_error": "In our tests on over 100 crystals, our DFT code's and VASP's mean charges of an element differed by 0.01 e in the median, and by about 0.3 e at most, in perchlorates, where our DFT code's match a calculation with all the electrons."}, "notes": ["A Bader charge is not an oxidation state: in a salt it's usually smaller, and in an alloy it also counts how the atoms share the space.", "Our own script averages the atoms' charges, and gives any maximum of the density on a bond between two like atoms of a non-metal or metalloid to those atoms.", "The remaining notes are on the crystal's structure and ground state.", "r²SCAN can choose the wrong magnetic order, or give one to a crystal that really has none."], "caution": "The crystal's structure or ground state is in some doubt; see the notes after the results.", "structure": {"cell": {"a": 5.138, "b": 5.361, "c": 5.545, "alpha": 64.87, "beta": 74.03, "gamma": 88.67}, "sites": [["Ag", "2i", 0.1949, 0.8107, 0.4803], ["Pd", "1a", 0, 0, 0], ["Ga", "1e", 0.5, 0.5, 0], ["F", "2i", 0.2326, 0.3816, 0.8838], ["F", "2i", 0.2489, 0.4284, 0.3418], ["F", "2i", 0.4019, 0.8714, 0.8316]], "relaxed_in": "r²SCAN", "starting_structure": "a calculated one from the Alexandria database"}, "values": {"mean_charges_e": {"Ag": 0.73, "Pd": 0.79, "Ga": 2.19, "F": -0.74}, "mean_basin_volumes_Å3": {"Ag": 17.9, "Pd": 17.1, "Ga": 6.4, "F": 12.1}}, "ground_state": {"method": "r²SCAN", "program": "our DFT code", "energy_above_hull_meV_per_atom": 59, "magnetic_order": "antiferromagnetic"}, "notes_on_the_results": {"notes": ["The remaining notes are on the crystal's structure and ground state.", "Without a U, the gap in r²SCAN of a compound with moments on an open d shell can be several times too narrow."]}, "run_times": {"this_property": ["Our DFT code, r²SCAN single point with Bader charges (20 atoms, 168 k-points, spin-polarised): 79 s on 16 vCPUs (AMD EPYC)."]}}